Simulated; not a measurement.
{"title": "Diffusion of Ti through PtAl₂, by Al vacancies", "series": ["Guests in PtAl₂, on the Al site", "Ti in intermetallic compounds, on a host atom's site"], "method": "Plane-wave PAW DFT in our DFT code, in a neutral periodic cell of the ideal crystal, of fixed size, at 0 K, with no zero-point energy or spin–orbit coupling. The learned potential PET-OMat-S 1.0 proposed starting structures, and gives none of the values. r²SCAN relaxed them with quicker settings: a 2×2×2 k-mesh, a smearing of 0.2 eV, coarser grids, larger cores for a host's late metals, and plane waves that fade out around 390 eV. r²SCAN's energies are single points at those structures, on a 6×6×6 mesh (interpolated from a coarser one) with that cutoff at 570 eV and a search for lower electronic and magnetic states, and are extrapolated from a smearing of 0.1 eV to none. PBEsol, RPBE and optB86b-vdW gave single points on the coarse mesh, with spin only where r²SCAN has moments and with those structures stretched to each one's own lattice, and take r²SCAN's correction for the mesh.", "search": "The potential found 13 forms and tried 60 paths between them. r²SCAN then made 14 relaxations, screened the saddles that could matter by single points, and made 2 climbing-image elastic bands, from bent starts. No saddle's vibrations were calculated. The search allows one vacancy, within 5.4 Å of the guest, and at most one host atom on a wrong site, so it leaves out clusters of vacancies. This is diffusion through the perfect lattice, while in a real film grain boundaries are often much faster.", "definitions": "The migration barrier is the highest saddle of the lowest path found on which the guest can travel without end, over the defect's lowest form. The pair has to travel as a whole, so the vacancy must also get round the guest, or leave it and come back. A binding energy is positive where the two attract. The activation energies are the highest saddle over the lone guest on its site, with and without the cost of making the vacancy, and hold at low temperature while few guests are paired. But where a vacancy costs less than the binding energy, most guests on these sites are paired in equilibrium, so the one with equilibrium vacancies counts from the pair, and equals the migration barrier. Clusters aren't allowed for. A guest that prefers another sort of site has to pay that difference too. A removed host atom goes to a reservoir at either of two limits. Each is where the host meets that pure element (face-centred cubic Pt; face-centred cubic Al) or, if that comes first, where the other element's vacancies cost nothing. Each method has its own limits, which are named as in r²SCAN. These are outer bounds, which ignore antisites, the host's other compounds and any that the guest would form. A relaxation volume is by how much the defect would swell a free crystal, and directions are on the conventional cell's three axes.", "known_errors": "Against measurements, the main method's activation energies with equilibrium vacancies, taken at a pure element's chemical potential or midway between the two and not at these records' narrower limits, were 51% off on average (2.25 eV, and at worst 101% too high, for Mo in MoSi₂) for 10 cases in TiC, ZrC, NbC, NiAl, MoSi₂, TiSi₂, CoSi₂ and TiN, and 9 were too high. That misses our mark for the values. The other functionals erred alike. The cell's size and the search's limits explain a part. The rest, which wasn't tested, is probably that real samples are off stoichiometry, and diffuse by clusters of defects or along boundaries. So diffusion in a real film may be many decades faster. The barrier wasn't checked apart from the other terms. In tests, a final mesh 1.6 times as dense moved 9 barriers by 0.01 eV on average (0.4% of their size, and 0.03 eV at most), and 21 vacancies' formation energies by 0.03 eV on average (1.4% of their size, and 0.13 eV at most). Cells of twice the size moved 14 barriers by 0.09 eV on average (3.0% of their size, and 0.39 eV at most), and 12 vacancies' formation energies by 0.07 eV on average (2.3% of their size, and 0.29 eV at most). VASP in our DFT code's place moved 7 barriers by 0.01 eV on average (0.3% of their size, and 0.02 eV at most), and 4 vacancies' formation energies by 0.01 eV on average (0.3% of their size, and 0.02 eV at most). The search can miss a lower path or form. Of 53 routes that a test searched again, twice as hard and with other potentials, 4 ended with a saddle or a resting form over 0.1 eV lower, and 2 with one that much higher, by up to 23% of the barrier. Binding energies are less sure in proportion. The denser mesh moved 7 of them by 0.03 eV on average (9% of their size, and 0.06 eV at most), and the larger cells moved 10 by 0.04 eV (10%, and 0.14 eV at most).", "host": {"name": "PtAl₂", "structure": "fluorite", "space_group": "Fm-3m (225)", "r²SCAN lattice constants, Å": [5.906, 5.906, 5.906], "r²SCAN bulk modulus, GPa": 141, "supercell": "96 sites, at least 11.81 Å from their images", "formation energy, eV per atom": {"r²SCAN": -0.97, "PBEsol": -0.87, "RPBE": -0.88, "optB86b-vdW": -0.88}, "r²SCAN mean Bader charges, e": {"Pt": -4.03, "Al": 2.02}, "r²SCAN chemical potentials, in eV from the pure elements'": {"Pt-rich": {"Pt": 0.0, "Al": -1.45}, "Al-rich": {"Pt": -2.9, "Al": 0.0}}}, "values": {"migration barrier, eV": {"r²SCAN": 1.18, "PBEsol": 1.1, "RPBE": 1.05, "optB86b-vdW": 1.08}, "vacancy's formation energy, eV": {"against pure Al": {"r²SCAN": 2.47, "PBEsol": 2.51, "RPBE": 2.12, "optB86b-vdW": 2.34}, "Pt-rich": {"r²SCAN": 1.02, "PBEsol": 1.21, "RPBE": 0.8, "optB86b-vdW": 1.01}, "Al-rich": {"r²SCAN": 2.47, "PBEsol": 2.51, "RPBE": 2.12, "optB86b-vdW": 2.34}}, "activation energy with equilibrium vacancies, eV": {"Pt-rich": {"r²SCAN": 2.07, "PBEsol": 2.2, "RPBE": 1.75, "optB86b-vdW": 1.99}, "Al-rich": {"r²SCAN": 3.52, "PBEsol": 3.49, "RPBE": 3.07, "optB86b-vdW": 3.31}}, "binding energy of the lowest pair, eV": {"r²SCAN": 0.13, "PBEsol": 0.12, "RPBE": 0.1, "optB86b-vdW": 0.1}, "activation energy at a fixed concentration of vacancies, eV": {"r²SCAN": 1.05, "PBEsol": 0.99, "RPBE": 0.95, "optB86b-vdW": 0.97}, "r²SCAN binding energy of a pair 5.11 Å apart, eV": 0.13, "the path's highest hop that moves the guest": {"in which": "the guest moves 2.09 Å", "its top over the lowest pair, eV": {"r²SCAN": 1.05, "PBEsol": 0.98, "RPBE": 0.92, "optB86b-vdW": 0.97}}, "directions": "That barrier is for travel in all three dimensions.", "agreement": "r²SCAN, PBEsol, RPBE and optB86b-vdW put the migration barrier from 1.05 to 1.18 eV, a spread of 11% of r²SCAN's value."}, "rates": {"about": "Each is log₁₀ of a rate in s⁻¹, as ν exp(−E/kT) with that functional's energy. ν is 4.7 THz, the frequency in a sine-shaped well of the limiting hop's r²SCAN height, length and mass. That leaves out the entropy and the number of equivalent hops, which can add two or more decades, and an error of 0.1 eV is 0.75 decades at 400 °C.", "one pair's passages over the highest saddle": {"100 °C": {"r²SCAN": -3.2, "PBEsol": -2.3, "RPBE": -1.5, "optB86b-vdW": -1.9}, "400 °C": {"r²SCAN": 3.9, "PBEsol": 4.4, "RPBE": 4.8, "optB86b-vdW": 4.6}, "800 °C": {"r²SCAN": 7.1, "PBEsol": 7.5, "RPBE": 7.8, "optB86b-vdW": 7.6}}}, "the lowest form, in r²SCAN": {"form": "The guest is on a site of Al, 0.11 Å from its centre. Empty site: Al (5.0 Å from the guest).", "guest's nearest atoms' distances, Å": {"Pt": [2.5, 2.57, 2.57, 2.57], "Al": [2.96, 2.96, 2.96, 3.03, 3.03, 3.03]}, "guest's Bader charge, e": 1.54, "guest's Bader volume, Å³": 10.6, "guest's moment, μB": 0.0, "relaxation volume, Å³": -3.3, "atoms around the guest (x y z from it, Å)": "Pt -1.45 1.45 -1.44; Pt 1.51 -1.51 -1.43; Pt -1.43 -1.51 1.51; Pt 1.51 1.43 1.51; Al 0.04 -0.04 -2.96; Al -2.96 -0.04 0.04; Al 0.04 2.96 0.04; Al 0.06 -3.03 0.06; Al 3.03 -0.06 0.06; Al 0.06 -0.06 3.03"}, "the highest saddle, in r²SCAN": {"on a hop in which": "an atom of Al moves 2.92 Å", "that atom's nearest atoms' distances, Å": {"Pt": [2.4, 2.41, 3.04, 3.08], "Al": [2.92, 2.95, 2.95, 2.95]}, "guest's nearest atoms' distances, Å": {"Pt": [2.55, 2.55, 2.58, 2.59], "Al": [2.99, 2.99, 2.99, 3.03, 3.04]}, "guest's Bader charge, e": 1.54, "guest's Bader volume, Å³": 11.1, "guest's moment, μB": 0.0, "relaxation volume, Å³": -1.2, "atoms around the guest (x y z from it, Å)": "Pt -1.37 1.52 -1.53; Pt -1.25 -1.52 1.62; Pt 1.53 -1.46 -1.47; Pt 1.55 1.47 1.46; Al 0.09 2.99 0.00; Al 0.07 -2.99 0.01; Al 0.08 -0.01 -2.99; Al 0.15 0.03 3.02; Al 3.04 0.01 -0.02"}, "path": {"about": "Energies here are r²SCAN's with the quicker settings, over form A, which is the lowest with the final ones. These hops can be repeated without end, and each round advances the guest by 2.09 Å along [1 -1 0] on average.", "forms": {"A": {"energy, eV": 0.0, "form": "The guest is on a site of Al, 0.11 Å from its centre. Empty site: Al (5.0 Å from the guest)."}, "B": {"energy, eV": 0.13, "form": "The guest is on a site of Al, 0.03 Å from its centre. Empty site: Al (4.2 Å from the guest)."}, "C": {"energy, eV": 0.14, "form": "The guest is on a site of Al, 0.12 Å from its centre. Empty site: Al (2.8 Å from the guest)."}, "D": {"energy, eV": 0.52, "form": "The guest lies off the sites, 2.17 Å from the nearest. Empty sites: Al (2.2 Å from the guest), Al (2.2 Å from the guest)."}}, "hops": [{"from": "B", "to": "C", "in which": "an atom of Al moves 2.92 Å", "top, eV": 1.17}, {"from": "C", "to": "D", "in which": "the guest moves 2.09 Å", "top, eV": 1.06}, {"from": "D", "to": "C", "in which": "the guest moves 2.09 Å", "top, eV": 1.06}, {"from": "C", "to": "B", "in which": "an atom of Al moves 2.92 Å", "top, eV": 1.17}]}, "run_times": ["r²SCAN relaxation of the perfect supercell, in our DFT code (96 atoms): 54 s on 16 vCPUs (Intel Xeon).", "r²SCAN single points at the full cutoff, on the fine mesh with a search for lower electronic states, and on the coarse mesh, in our DFT code, 6 runs (95 to 96 atoms): 28 to 42 s each on one H100.", "single points in PBEsol, RPBE, optB86b-vdW, in our DFT code, 4 runs (95 to 96 atoms): 10 to 18 s each on one H100.", "relaxations of a reference crystal or molecule in each functional, in our DFT code, 8 runs (1 to 3 atoms): 6 to 19 s each on 8 vCPUs (AMD EPYC).", "a search for forms and paths with the learned potential PET-OMat-S 1.0, which only proposes structures (95 atoms): 461 s on 8 vCPUs (AMD EPYC).", "a stretch of the search for the lowest path, which is many r²SCAN relaxations and elastic bands, in our DFT code (95 atoms): 114 s on one H100.", "a search for single sites' forms with the learned potential PET-OMat-S 1.0, which only proposes structures, 2 runs (95 to 96 atoms): 50 to 190 s each on 4 vCPUs (AMD EPYC, Intel Xeon).", "r²SCAN relaxations of one site, in our DFT code, 2 runs (95 to 96 atoms): 23 to 90 s each on 8 vCPUs (AMD EPYC, AMD EPYC 9755)."]}